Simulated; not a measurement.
{"formula": "Sc2(HPO3)3", "space_group": "P6_3/m", "property": "Bader charges", "method": {"name": "r²SCAN, with Bader's analysis of the density", "program": "our DFT code", "known_error": "In our tests on over 100 crystals, our DFT code's and VASP's mean charges of an element differed by 0.01 e in the median, and by about 0.3 e at most, in perchlorates, where our DFT code's match a calculation with all the electrons."}, "notes": ["A Bader charge is not an oxidation state: in a salt it's usually smaller, and in an alloy it also counts how the atoms share the space.", "Our own script averages the atoms' charges, and gives any maximum of the density on a bond between two like atoms of a non-metal or metalloid to those atoms.", "The remaining notes are on the crystal's structure and ground state.", "The gap in r²SCAN is typically 20 to 30% too narrow, by our tests."], "structure": {"cell": {"a": 8.375, "c": 7.716}, "sites": [["Sc", "4f", "1/3", "2/3", 0.0459], ["H", "6h", 0.0076, 0.1766, 0.25], ["P", "6h", 0.355, 0.0421, 0.25], ["O", "6h", 0.139, 0.4997, 0.25], ["O", "12i", 0.1511, 0.7118, 0.5853]], "relaxed_in": "r²SCAN", "starting_structure": "a measured one from the Crystallography Open Database"}, "values": {"mean_charges_e": {"Sc": 2.21, "H": -0.59, "P": 3.7, "O": -1.53}, "mean_basin_volumes_Å3": {"Sc": 8.5, "H": 11.5, "P": 3.7, "O": 17.4}}, "ground_state": {"method": "r²SCAN", "program": "our DFT code", "energy_above_hull_meV_per_atom": 8, "magnetic_order": "none"}, "notes_on_the_results": {"notes": ["The basins leave out 6% of the cell, where the density is under 0.001 electrons per bohr³."]}, "run_times": {"this_property": ["Our DFT code, r²SCAN single point with Bader charges (34 atoms, 5×5×5 k-mesh): 15 s on 16 vCPUs (AMD EPYC)."]}}